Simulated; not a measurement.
{"property": "binding of a point defect to a dislocation", "host": "AlN", "host_structure": "wurtzite", "dislocation": "perfect basal screw dislocation", "burgers_vector": "1/3⟨11-20⟩, 3.11 Å long", "line": "⟨11-20⟩", "form": "shuffle set, in the middle of a six-membered ring (rings as seen along the line)", "defect": "interstitial Na", "series": ["Interstitials at the perfect basal screw dislocation (shuffle set) in AlN, by defect", "Interstitial Na at the dislocations of AlN, by dislocation"], "definition": "The defect's energy in the perfect crystal less that at its best place found at the core, each over the same cell without it, so that a positive value means attraction. The defect is defined by the atoms added and removed, and may take any shape. The main value has the Fermi level at the middle of each method's own gap, and on each side the charge that HSE06 makes stable there, among those found. The cores' own bands keep their filling.", "cell": "A periodic cell of 576 atoms, 12.4 Å long along the line, has two straight dislocations of opposite sign. Each lies 15 Å from the nearest other, and the cell was strained to cancel its mean stress, except along the line. They were begun undissociated, and the cell is too small for widely split partials. One dislocation takes the defect.", "method": "Plane-wave PAW DFT in our DFT code, at 0 K, with no vibrations or spin–orbit coupling. Every run has a cutoff of 330 eV (the middle of its fade, and below the program's default for many elements) and Gaussian smearing of 0.01 eV. r²SCAN relaxed the structures, at its own lattice. The values in HSE06 and a dielectric-dependent r²SCAN hybrid (23.6% exact exchange, which is 1/ε∞ in r²SCAN) are single points on those. Each supercell's energy follows our DFT code's search for lower electronic states, magnetic ones included. The reference is a perfect supercell of 576 atoms with the same length along the line. Forces are under 0.02 eV/Å, at the k-point (¼, ¼, ¼). Charged cells have Kumagai and Oba's correction, with r²SCAN's static permittivity (a mean of 8.2), and the two cells are aligned by the potential at the atoms farthest from the cores. A charge counts only where our own test finds its carriers bound to the defect, and not spread through the cell or along a core. A carrier that only a hybrid's own relaxation would trap is missed.", "search": "At the core the learned potential PET-MAD made 96 relaxations, from unlike hollows and other places and from random leaps. At each charge of the main search another learned potential relaxed 76 starts. In 320 more in all, the interstitial had changed places with a near atom. DFT relaxed 40 structures: the lowest of those, and at other charges its own lowest and some with a bond opened. The perfect crystal was searched likewise, with 9 in DFT.", "known_errors": "This kind of calculation missed its small check against measurements. In Si, r²SCAN binds neutral O 44% and neutral B 90% more strongly than measured, and neutral Au 53% more weakly, though measurements average over sites. A weaker check of sites, mostly against images of nitride alloys, passed with 9 of 10: in eight cases in GaN, AlN and diamond (four from one experiment) r²SCAN puts the solute on the observed side of the core, as its size alone would, and in GaN it picks the dislocation that gathers more Al, but not the one that gathers more Mg. Binding energies in other hosts, and the charge levels, are unchecked. In 15 repeats, a cell with 1.8 times the atoms changed r²SCAN's binding by 0.025 eV (3%) on average, and by up to 0.08 eV (20%) for a charged dopant in GaAs. In 5, a longer line changed it by 0.016 eV (1%) on average. In 29 random cases, two searches from different seeds, one twice as wide and neither with exchanges of atoms, gave main values within 0.05 eV in 25. For a vacancy and an interstitial in SiC they differed by 0.6 and 0.7 eV (19 and 66%). In 6 cases the energy at some charge differed by over 0.1 eV, so the other charges and the levels are less sure. On 67 bindings in 14 semiconductors, r²SCAN in VASP differed by 0.024 eV (2%) on average, and at most by 0.18 eV (43%), for Cu in InP. That leaves out five in which VASP ended in another spin state, and those in which it gave no value. In 58 tests of r²SCAN, PBEsol and RPBE on small cells, these settings gave forces within 0.5% of those at 600 eV with the default cores.", "charge": {"at_the_core": 1, "in_the_perfect_crystal": 1}, "binding_energy_eV": {"r²SCAN": 0.66, "HSE06": 0.65, "dielectric-dependent r²SCAN hybrid": 0.7}, "agreement": "All find attraction. They span 0.05 eV, or 7% of their mean size.", "by_charge": {"+3": {"r²SCAN at the core": "5 N + 3 Al at 2.29–2.86 Å, 0.0 μB", "r²SCAN in the perfect crystal": "not calculated"}, "+2": {"r²SCAN at the core": "5 N + 1 Al at 2.07–2.55 Å, 1.0 μB", "r²SCAN in the perfect crystal": "not calculated"}, "+1": {"r²SCAN at the core": "5 N + 1 Al at 2.03–2.44 Å, 0.0 μB", "r²SCAN in the perfect crystal": "6 N + 6 Al at 2.10–2.52 Å, 0.0 μB", "binding_eV": {"r²SCAN": 0.66, "HSE06": 0.65}}, "0": {"r²SCAN at the core": "5 N + 1 Al at 2.05–2.56 Å, 1.0 μB", "r²SCAN in the perfect crystal": "6 N + 5 Al at 2.13–2.66 Å, 1.0 μB, and metastable, as freeing carriers to a band gains 0.35 eV"}, "−1": {"r²SCAN at the core": "4 N + 1 Al at 2.15–2.67 Å, 0.0 μB", "r²SCAN in the perfect crystal": "5 N + 5 Al at 2.14–2.47 Å, 0.0 μB", "binding_eV": {"r²SCAN": 5.24, "HSE06": 5.24}}, "−2": {"r²SCAN at the core": "5 N + 2 Al at 2.07–2.53 Å, 1.0 μB, but not stable while the clean core is neutral, so the core itself may hold these carriers", "r²SCAN in the perfect crystal": "not calculated"}, "−3": {"r²SCAN at the core": "5 N + 2 Al at 2.09–2.56 Å, 0.0 μB, but not stable while the clean core is neutral, so the core itself may hold these carriers", "r²SCAN in the perfect crystal": "leaves electrons in a band"}}, "charge_levels": {"about": "Transitions between the charges that count, in eV above the perfect crystal's valence edge, so with no shallow, hydrogen-like ones. HSE06 has only the charges that r²SCAN makes stable, or nearly so, in or near its gap, at the core or in the crystal. The core's are given only within the window in which the clean core stays neutral, as judged by the clean array's bands and by opening a bond to trap two carriers, with like trials of one. Here it's narrowed by a deeper trap, which separate runs found by relaxing a guest's charged form without the guest.", "r²SCAN": {"crystal's_gap": 4.91, "in_the_perfect_crystal": {"+1/−1": 4.9}, "window": [0.28, 4.6], "at_the_core": {"+3/+1": 0.84, "+1/0": 2.35, "0/−1": 2.87}, "binding_eV_with_the_Fermi_level_at_the_window's_ends": [1.78, 4.63]}, "HSE06": {"crystal's_gap": 5.59, "in_the_perfect_crystal": {"+1/−1": 5.42}, "window": [0.27, 5.17], "at_the_core": {"+3/+1": 1.5, "+1/0": 3.01, "0/−1": 3.24}, "binding_eV_with_the_Fermi_level_at_the_window's_ends": [3.11, 4.73]}}, "by_place": {"about": "r²SCAN's binding at each unlike place that it relaxed, with the charge +1 there and in the perfect crystal.", "columns": ["x from the core's middle (Å)", "y", "the clean site's volume (% over the crystal's)", "nearest atoms", "binding (eV)"], "rows": [[-0.6, 0.9, 3.2, "5 N + 1 Al at 2.03–2.44 Å", 0.66], [-2.3, 0.2, 1.1, "5 N + 4 Al at 2.09–2.57 Å", 0.65], [-2.2, -0.3, 1.1, "4 N + 3 Al at 2.08–2.50 Å", 0.63], [2.4, 0.1, 1.3, "5 N + 4 Al at 2.08–2.54 Å", 0.48], [-1.9, -1.5, 1.2, "5 N + 2 Al at 1.99–2.47 Å", 0.37], [-2.5, -2.3, 1.1, "5 N + 6 Al at 2.07–2.54 Å", 0.36], [-2.6, 2.5, 1.0, "6 N + 5 Al at 2.10–2.59 Å", 0.27]]}, "structures_in_r²SCAN": {"about": "Of the main states. Atoms are given in Å from the guest, with z along the line, and at the core y normal to (0001). The crystal's nearest neighbours are 1.89 Å apart. An interstitial's clean site is the six nearest atoms of the clean cell. A Löwdin charge depends on its basis, and suits only a comparison of the two places.", "clean_core": {"period_ang": 3.11, "in_6.21_ang_of_line": {"rings_of_3_4_5_or_7_atoms": {}, "atoms_without_their_four_usual_neighbours": {}}, "shortest_and_longest_bonds_ang": {"Al–N": [1.84, 2.08]}, "least_and_greatest_bond_angle_deg": [91, 133]}, "at_the_core": {"ang_from_the_core's_middle": 1.1, "clean_site's_Voronoi_volume_percent_over_the_crystal's": 3.2, "electron's_potential_energy_at_the_clean_site_over_the_far_atoms'_eV": -0.24, "nearest_atoms": "5 N + 1 Al at 2.03–2.44 Å", "host_atoms_that_moved_over_0.3_bonds": 2, "Lowdin_charge_e": 0.86, "moment_added_to_the_cell_muB": 0.0, "charge_correction_eV": 0.11, "atoms": ["Na 0.00 0.00 0.00", "N -1.42 -0.05 1.46", "N 1.60 0.10 1.56", "Al 0.21 1.25 -1.89", "N -0.14 -2.33 0.23", "N 1.69 0.16 -1.67", "N -1.14 0.10 -2.16", "Al -1.13 -1.77 -1.54", "Al -0.24 0.67 2.56", "Al 1.64 -1.85 1.00", "Al 2.59 0.75 0.04", "Al -1.20 -1.84 1.72", "N -0.10 2.73 -0.92", "Al 1.64 -1.80 -2.20", "Al -3.00 0.70 1.21"]}, "in_the_perfect_crystal": {"nearest_atoms": "6 N + 6 Al at 2.10–2.52 Å", "host_atoms_that_moved_over_0.3_bonds": 0, "Lowdin_charge_e": 0.89, "moment_added_to_the_cell_muB": 0.0, "charge_correction_eV": 0.12, "atoms": ["Na 0.00 0.00 0.00", "N 1.83 1.03 0.00", "N -0.92 1.03 1.58", "N -0.92 1.03 -1.58", "Al -0.99 -0.97 1.71", "Al -0.99 -0.97 -1.71", "Al 1.98 -0.97 0.00", "N 0.89 -1.44 1.54", "N 0.89 -1.44 -1.54", "N -1.79 -1.44 0.00", "Al 0.93 1.69 -1.61", "Al 0.93 1.69 1.61", "Al -1.87 1.69 0.00"]}}, "run_times": ["r²SCAN relaxation of the host alone in the dipole's cell, with a search for lower electronic states, in our DFT code (576 atoms): 324 s on 16 vCPUs (AMD EPYC).", "a search of a defect's sites and shapes, with the learned potential PET-MAD, 2 runs (576 atoms): 611 to 799 s each on 16 vCPUs (AMD EPYC).", "r²SCAN relaxation of the defect in the dipole's cell, with a search for lower electronic states, in our DFT code, 40 runs (577 atoms): 19 to 54 s each on one H100.", "relaxations with a learned potential, and not DFT, 19 runs (577 atoms): 11 to 50 s each on one shared H100.", "r²SCAN relaxation of the host after the guest has left, in the dipole's cell, with a search for lower electronic states, in our DFT code, 14 runs (576 atoms): 20 to 38 s each on one H100.", "HSE06 single point of the defect in the dipole's cell, with a search for lower electronic states, in our DFT code, 8 runs (577 atoms): 31 to 38 s each on one H100.", "HSE06 single point of the host alone in the dipole's cell, with a search for lower electronic states, in our DFT code (576 atoms): 27 s on one H200.", "r²SCAN relaxation of carriers that the clean core traps, in the dipole's cell, with a search for lower electronic states, in our DFT code, 4 runs (576 atoms): 396 to 1,771 s each on 16 vCPUs (AMD EPYC, Intel Xeon).", "HSE06 single point of carriers that the clean core traps, in the dipole's cell, with a search for lower electronic states, in our DFT code (576 atoms): 1,418 s on 32 vCPUs (AMD EPYC).", "dielectric-dependent r²SCAN hybrid single point of the defect in the dipole's cell, with a search for lower electronic states, in our DFT code (577 atoms): 46 s on one H100.", "dielectric-dependent r²SCAN hybrid single point of the host alone in the dipole's cell, with a search for lower electronic states, in our DFT code (576 atoms): 50 s on one H200.", "r²SCAN relaxation of the host alone in the perfect supercell, with a search for lower electronic states, in our DFT code (576 atoms): 280 s on 16 vCPUs (AMD EPYC).", "r²SCAN relaxation of the defect in the perfect supercell, with a search for lower electronic states, in our DFT code, 9 runs (577 atoms): 19 to 35 s each on one H100.", "HSE06 single point of the defect in the perfect supercell, with a search for lower electronic states, in our DFT code, 2 runs (577 atoms): 30 to 32 s each on one H100.", "HSE06 single point of the host alone in the perfect supercell, with a search for lower electronic states, in our DFT code (576 atoms): 33 s on one H100.", "dielectric-dependent r²SCAN hybrid single point of the defect in the perfect supercell, with a search for lower electronic states, in our DFT code (577 atoms): 41 s on one H100.", "dielectric-dependent r²SCAN hybrid single point of the host alone in the perfect supercell, with a search for lower electronic states, in our DFT code (576 atoms): 37 s on one H200."]}